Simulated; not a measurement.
{"conductor": "Al3Sc (L12)", "space_group": "Pm-3m (221)", "shape": "a free-standing (110) film with both faces ending in Al", "atoms_in_the_bare_cut's_repeat": "Al14Sc4", "cover_on_the_upper_face": "N", "nominal_thickness_nm_at_r²SCAN's_lattice": 1.3, "series": ["The (110) films of Al3Sc (L12) with both faces ending in Al, with N on the upper face", "Covers on the 1.30 nm (110) film of Al3Sc (L12) with both faces ending in Al"], "about": "The ballistic conductance counts the channels that are open along the current, with the atoms at rest. It's the most that this perfect periodic structure could pass, with ideal contacts, and isn't a resistivity: a real line conducts far less once it's longer than a mean free path, and roughness can scatter its surface's states most.", "method": "Plane-wave PAW DFT in VASP, in r²SCAN, PBEsol and RPBE, at 450 eV, with the datasets N, Al and Sc_sv, about 13 Å of vacuum and no dipole correction. The structure is r²SCAN's, and in PBEsol and RPBE it's scaled evenly to that method's own bulk volume, without being relaxed again. The self-consistent run, which gives the work function, has a Gaussian smearing of 0.06 eV, and k-points that span 60 Å or more. In its fixed potential we took the bands and their slopes at 760 k-points in r²SCAN, on a mesh that is 3 times as fine near the Fermi level. Our own script then continued each level linearly across its cell of that mesh, found the chemical potential at 300 K, and averaged the number of open channels over the electrons' energies. The bulk's values are calculated likewise, along the same direction. The nominal thickness is that of a layer that holds the conductor's atoms at the bulk's mean volume for an atom. The adsorption energy is over the bare film and half of a molecule of N2, at 0 K and with no zero-point energy, so a negative one binds. 1 fΩ m² is 10⁻¹⁵ Ω m², and one quantum is 77.5 µS.", "structure_found_by": "It's a flat cut through the crystal. It keeps r²SCAN's bulk lattice along its plane, in the shortest repeat. PBEsol relaxed all its atoms, both as cut and from a shaken start with no symmetry. The shaken one ended no lower, to within 7 meV, so r²SCAN then relaxed the other. Longer repeats and other packings weren't searched, so it needn't be the lowest form, and a real film might reconstruct or break up. One N atom in each repeat was then set on the upper face at 6 places in turn, and the whole film was shaken and relaxed in PBEsol. Those ended up to 0.31 eV apart, and r²SCAN relaxed the lowest, in any symmetry that it nearly had and that cost it no energy. Other coverages, other orders and starts beneath the face weren't tried. The cover has one atom in each repeat of the bare film, or 4.2 per nm². It's perfectly ordered, so it changes the bands but scatters nothing. Its atoms lie 4.1 Å apart, in rows that are 5.8 Å apart and run at 0° to [001] and 90° to [1-10]. r²SCAN's relaxation has 0.1 eV of smearing, and k-points that span 40 Å or more. With those it also tried a start with parallel moments and one with mixed signs. No moment of 0.1 μB stayed that lowers the cell by 3 meV, so the final runs start with no spin.", "tests": "Our sums gave free electrons' exact conductance within 1% in one, two and three dimensions, but they can miscount at a node or a small gap, usually upwards, unless the mesh there is very fine. Several metals' bulk conductances are within about 1% of those that a second code, our DFT code, gave by another method, and CoSi's and CuAl2's within 3%. A finer mesh moved most tested bulks' by at most about 1%. In seven films, of Cu, Ru, Mo, NiAl, MoP, CoSi and NbAs, a cutoff of 600 eV, 5 Å more vacuum, denser k-points or a finer mesh for the bands moved r²SCAN's conductance by at most 1.1%, its excess energy by 0.4% and its work function by 0.03 eV (0.7%). ", "lab_check": "The conductance hasn't been checked against measurements. The work functions missed our check, on 24 clean faces of ten elements, in films of 1.5 nm or more, against Derry, Kern and Worth's recommended values (as arXiv:1902.07811 quotes them). On average r²SCAN's were 0.28 eV (5.9%) off, PBEsol's 0.20 eV (4.2%) and RPBE's 0.41 eV (8.7%), mostly too low, where our mark was 5%. Their changes between faces were 38 to 43% off, against a mark of 35%, though about 89% had the right sign.", "results": {"r²SCAN": {"ballistic_conductance_along": {"[001]": {"in_quanta_of_2e2_over_h_per_nm_of_width": 7.89, "per_area_of_the_cross_section_per_fOhm_m2": 0.47, "the_bulk's_per_fOhm_m2": 0.581, "over_the_bulk's": 0.809, "over_the_bare_film's": 0.762, "quanta_with_the_chemical_potential_shifted_by_eV": {"-0.2": 8.65, "-0.1": 8.31, "+0.1": 7.1, "+0.2": 7.12}, "conductivity_over_the_bulk's_if_all_states_had_one_lifetime": 0.513}, "[1-10]": {"in_quanta_of_2e2_over_h_per_nm_of_width": 5.19, "per_area_of_the_cross_section_per_fOhm_m2": 0.309, "the_bulk's_per_fOhm_m2": 0.571, "over_the_bulk's": 0.541, "over_the_bare_film's": 0.725, "quanta_with_the_chemical_potential_shifted_by_eV": {"-0.2": 4.21, "-0.1": 4.68, "+0.1": 4.97, "+0.2": 5.0}, "conductivity_over_the_bulk's_if_all_states_had_one_lifetime": 0.26}}, "density_of_states_at_the_chemical_potential_per_eV_and_atom_of_the_conductor": 0.369, "the_bulk's_density_of_states": 0.291, "mean_of_the_two_faces'_work_functions_eV": 4.2, "adsorption_energy_eV_per_atom": -1.35}, "PBEsol": {"lengths_scaled_by": 0.9967, "ballistic_conductance_along": {"[001]": {"in_quanta_of_2e2_over_h_per_nm_of_width": 7.93, "per_area_of_the_cross_section_per_fOhm_m2": 0.474, "the_bulk's_per_fOhm_m2": 0.584, "over_the_bulk's": 0.811, "over_the_bare_film's": 0.758, "quanta_with_the_chemical_potential_shifted_by_eV": {"-0.2": 9.04, "-0.1": 8.53, "+0.1": 7.11, "+0.2": 7.31}, "conductivity_over_the_bulk's_if_all_states_had_one_lifetime": 0.504}, "[1-10]": {"in_quanta_of_2e2_over_h_per_nm_of_width": 5.21, "per_area_of_the_cross_section_per_fOhm_m2": 0.311, "the_bulk's_per_fOhm_m2": 0.576, "over_the_bulk's": 0.54, "over_the_bare_film's": 0.716, "quanta_with_the_chemical_potential_shifted_by_eV": {"-0.2": 4.28, "-0.1": 4.68, "+0.1": 4.94, "+0.2": 4.95}, "conductivity_over_the_bulk's_if_all_states_had_one_lifetime": 0.248}}, "density_of_states_at_the_chemical_potential_per_eV_and_atom_of_the_conductor": 0.402, "the_bulk's_density_of_states": 0.31, "mean_of_the_two_faces'_work_functions_eV": 4.2, "adsorption_energy_eV_per_atom": -1.14}, "RPBE": {"lengths_scaled_by": 1.0122, "ballistic_conductance_along": {"[001]": {"in_quanta_of_2e2_over_h_per_nm_of_width": 7.79, "per_area_of_the_cross_section_per_fOhm_m2": 0.458, "the_bulk's_per_fOhm_m2": 0.574, "over_the_bulk's": 0.799, "over_the_bare_film's": 0.755, "quanta_with_the_chemical_potential_shifted_by_eV": {"-0.2": 8.92, "-0.1": 8.48, "+0.1": 6.99, "+0.2": 7.13}, "conductivity_over_the_bulk's_if_all_states_had_one_lifetime": 0.511}, "[1-10]": {"in_quanta_of_2e2_over_h_per_nm_of_width": 5.12, "per_area_of_the_cross_section_per_fOhm_m2": 0.302, "the_bulk's_per_fOhm_m2": 0.562, "over_the_bulk's": 0.537, "over_the_bare_film's": 0.706, "quanta_with_the_chemical_potential_shifted_by_eV": {"-0.2": 4.22, "-0.1": 4.68, "+0.1": 4.78, "+0.2": 4.84}, "conductivity_over_the_bulk's_if_all_states_had_one_lifetime": 0.25}}, "density_of_states_at_the_chemical_potential_per_eV_and_atom_of_the_conductor": 0.408, "the_bulk's_density_of_states": 0.328, "mean_of_the_two_faces'_work_functions_eV": 4.07, "adsorption_energy_eV_per_atom": -0.85}}, "agreement_on_the_conductance_per_area": {"[001]": {"range_across_methods_as_percent_of_their_mean": 3, "it_is": "below the bulk's in every method"}, "[1-10]": {"range_across_methods_as_percent_of_their_mean": 3, "it_is": "below the bulk's in every method"}}, "inside_the_film": {"about": "In r²SCAN. The shares of the conductance along [001] weigh each state by its projections on the atoms' spheres, which favour d orbitals.", "layers": 9, "spacings_of_the_top_layers_in_the_bulk_and_here_A": [[1.445, 1.351], [1.445, 1.555], [1.445, 1.478]], "the_cover": {"atoms_per_nm2": 4.2, "height_over_the_conductor's_highest_atom_A": 0.26, "bonds_within_1.25_times_its_shortest_A": {"Al": [1.76, 1.76], "Sc": [2.19]}, "percent_of_the_conductance": 3.3}, "percent_of_the_conductance_by_layer_from_the_top": [["Al2", 3.8], ["AlSc", 13.2], ["Al2", 5.0], ["AlSc", 17.8], ["Al2", 4.8], ["AlSc", 18.3], ["Al2", 5.0], ["AlSc", 21.4], ["Al2", 7.4]]}, "structure_in_r²SCAN": {"repeat_A": [[4.0866, 0.0, 0.0], [0.0, 5.7793, 0.0]], "currents'_directions": {"[001]": [1.0, 0.0, 0.0], "[1-10]": [0.0, 1.0, 0.0]}, "atoms_A": [["Al", 1.955, 1.395, 7.574], ["Al", 1.955, -1.385, 7.574], ["Al", 3.998, 0.005, 8.733], ["Sc", 3.994, 2.895, 8.976], ["Al", 1.947, -1.413, 10.374], ["Al", 1.947, 1.424, 10.374], ["Al", 3.989, 2.895, 11.82], ["Sc", 3.988, 0.005, 11.859], ["Al", 1.945, 1.431, 13.311], ["Al", 1.945, -1.42, 13.311], ["Al", 3.983, 0.005, 14.822], ["Sc", 3.983, 2.895, 14.67], ["Al", 1.939, -1.458, 16.224], ["Al", 1.939, 1.468, 16.224], ["Al", 3.996, 2.895, 17.67], ["Sc", 4.05, 0.005, 17.889], ["Al", 1.96, 1.693, 19.13], ["Al", 1.96, -1.682, 19.13], ["N", 1.554, 0.005, 19.395]]}, "run_times": ["r²SCAN relaxation of a bulk crystal, in VASP, 3 runs (1 to 4 atoms): 12 to 28 s each on 16 vCPUs (AMD EPYC).", "r²SCAN bands of a bulk crystal, in VASP (4 atoms): 249 s on 32 vCPUs (Intel Xeon).", "PBEsol relaxation of a bulk crystal, in VASP, 4 runs (1 to 4 atoms): 6 to 19 s each on 16 vCPUs (AMD EPYC).", "PBEsol bands of a bulk crystal, in VASP (4 atoms): 132 s on 32 vCPUs (AMD EPYC).", "RPBE relaxation of a bulk crystal, in VASP, 4 runs (1 to 4 atoms): 6 to 17 s each on 16 vCPUs (AMD EPYC).", "RPBE bands of a bulk crystal, in VASP (4 atoms): 50 s on 32 vCPUs (AMD EPYC).", "PBEsol relaxation of a film, in VASP, 9 runs (18 to 19 atoms): 166 to 1,978 s each on 16 vCPUs (AMD EPYC, Intel Xeon).", "r²SCAN relaxation of a film, in VASP, 2 runs (18 to 19 atoms): 1,173 to 1,553 s each on 16 vCPUs (AMD EPYC).", "r²SCAN single point of a film, in VASP, 5 runs (18 to 19 atoms): 573 to 1,097 s each on 16 vCPUs (AMD EPYC, Intel Xeon).", "r²SCAN bands of a film, in VASP, 2 runs (18 to 19 atoms): 7,154 to 17,574 s each on 16 vCPUs (AMD EPYC).", "r²SCAN single point of a bulk crystal, in VASP, 2 runs (1 to 4 atoms): 20 to 176 s each on 16 vCPUs (AMD EPYC, Intel Xeon).", "PBEsol bands of a film, in VASP, 2 runs (18 to 19 atoms): 5,344 to 6,466 s each on 16 vCPUs (AMD EPYC).", "PBEsol single point of a bulk crystal, in VASP, 2 runs (1 to 4 atoms): 5 to 38 s each on 16 vCPUs (AMD EPYC, Intel Xeon).", "RPBE bands of a film, in VASP (18 atoms): 5,943 s on 16 vCPUs (AMD EPYC).", "RPBE single point of a bulk crystal, in VASP, 2 runs (1 to 4 atoms): 37 to 131 s each on 16 vCPUs (AMD EPYC).", "PBEsol relaxation of a film, in VASP, which ended unfinished (19 atoms): 4,129 s on 16 vCPUs (AMD EPYC).", "r²SCAN relaxation of a molecule, in VASP, 2 runs (2 atoms): 21 to 35 s each on 16 vCPUs (AMD EPYC).", "r²SCAN single point of a molecule, in VASP (2 atoms): 20 s on 16 vCPUs (AMD EPYC).", "PBEsol single point of a film, in VASP (18 atoms): 359 s on 16 vCPUs (AMD EPYC).", "PBEsol relaxation of a molecule, in VASP, 2 runs (2 atoms): 8 to 25 s each on 16 vCPUs (AMD EPYC, Intel Xeon).", "PBEsol single point of a molecule, in VASP (2 atoms): 11 s on 16 vCPUs (AMD EPYC).", "RPBE bands of a film, in VASP (19 atoms): 2,924 s on 32 vCPUs (AMD EPYC).", "RPBE single point of a film, in VASP (18 atoms): 352 s on 16 vCPUs (AMD EPYC).", "RPBE relaxation of a molecule, in VASP, 2 runs (2 atoms): 7 to 18 s each on 16 vCPUs (AMD EPYC, Intel Xeon).", "RPBE single point of a molecule, in VASP (2 atoms): 19 s on 16 vCPUs (AMD EPYC)."]}